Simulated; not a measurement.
{"material": "amorphous SiO₂/largely crystalline HfO₂ with an oxide layer of 50% Mg and 50% V, at 3.6×10¹⁴ cations/cm²", "family": "thinner and thicker dipole layers between amorphous silica and largely crystalline hafnia", "design": {"dopant": "V", "codopant": "Mg", "share": 50, "cations": 4}, "added_cations_1e14_per_cm2": {"Mg": 1.81, "V": 1.81}, "method": "Learned potentials made this structure. NEP89 quenched the two films, and PET-MAD relaxed them, and then, with every mass set to 25 u, melted the middle of the stack at 5000 K, held it at 3200 K for 4.5 ps, cooled it to 1400 K in 9 ps and then to 100 K, and relaxed it. r²SCAN at 500 eV (PAW, Γ point, dipole correction) then relaxed it for up to 12 steps, towards 0.12 eV/Å. Atoms tagged 0 stayed where the potentials put them, and those tagged 2 moved as one body. The undoped stacks' and crystalline oxides' values were calculated beforehand in the DFT code, with the same PAW files. A threshold shift is the vacuum step of a blank, which is the same stack with a layer of HfO₂, less this stack's. The blank's layer has as many cations as this one. What HSE06 adds to the blank is taken from a blank with eight. No cell was tested for whether bonds still join the silica to the hafnia.", "check_against_measurements": "At this dose the method failed its check. With La, Al and Y, mean shifts from the blank were 0.165 V off, where predicting no shift gives 0.166, though the three came out in the measured order. From the stack with no layer, which wasn't the check's zero, they were 0.05 V off. The measured values were interpolated or scaled from other doses, and the other elements and quantities are unchecked at this one. Measured with Mg alone, in other stacks: −0.2 V (Ritzenthaler et al., ICICDT 2015) and −0.5 V (Sato et al., VLSI Symposium 2008), both at unknown doses. No measured shift was compared for V.", "limits": "There is no silicon channel, gate metal or fixed charge, and the layer was put at the interface by hand. The potentials have no explicit long-range electrostatics. PET-MAD's energies favour large dipoles more than r²SCAN's do, so it probably exaggerates differences between layers. The slab's free faces can set its gap. The melt's height is fixed by an assumed volume for each oxide, which the added thickness mostly repeats.", "note": "This is one small glass. Its step scatters from glass to glass by 0.6 to 1.2 V, depending on the layer, so only the mean of many is a prediction. A state's shares are as the DFT code divides it among the atoms, and another division would give other shares.", "zero_of_the_shifts": "The blank only adds HfO₂ to HfO₂, which should shift nothing, yet its vacuum step lies 0.21 ± 0.05 V from that of the stack with no layer, for an unknown cause. So the zero of these shifts is unsure by about that much, and those from the blank were mostly more negative than the measured ones. This layer's mean shift is negative from the blank and positive from the stack with no layer, so the calculation doesn't show which way it moves a threshold.", "threshold_shift_of_all_cells_V": {"mean": -0.188, "standard_error": 0.069, "cells": 125, "mean_from_the_stack_with_no_layer": 0.022}, "r2SCAN": {"vacuum_step_hafnia_less_silica_eV": -2.926, "slab_gap_eV": 0.475, "highest_filled_state_shares": {"O": 0.95, "Si": 0.03, "Hf": 0.0, "V": 0.0, "Mg": 0.02}, "lowest_empty_state_shares": {"O": 0.27, "Si": 0.0, "Hf": 0.03, "V": 0.7, "Mg": 0.0}, "threshold_shift_V": 0.935, "largest_force_left_eV_per_angstrom": 0.893, "dopants": {"Mg": {"effective_coordination_number": 3.36, "oxygen_bond_angstrom": 1.898, "share_of_its_oxygens_on_Si": 0.57, "share_of_its_oxygens_on_Hf": 0.29}, "V": {"effective_coordination_number": 4.14, "oxygen_bond_angstrom": 1.733, "share_of_its_oxygens_on_Si": 0.44, "share_of_its_oxygens_on_Hf": 0.67}}, "Si_O_Si_bridges": 40, "oxygens_on_one_Si": 17, "O_O_bonds": 0}, "structure_from_the_learned_potentials": {"cell_angstrom": [10.5, 10.5, 28.0], "elements": "O O O Si O O O Si Si Si O O O O Si O O O O O O O O O O Si Si O O O Si Si O Si O O Si O O O Si Si Si O Si O O Si O O O O O O O O Si O Si O O Si Si O Si O Si Si O Si O O O Hf O O Hf O O Hf O O O Hf O O Hf Hf Hf O O Hf Hf O O O Hf Hf O O O O O O O Hf O Hf Hf Hf O O O O O O O Hf O O Hf O O Hf O Hf O O O Hf Hf O Hf O O O O O O O O Hf Hf O O O O O V Mg O V Mg O O", "tags": "10011101101011011000001010011010111000100000101001110010001011000011011122122111111212222111221121222212211112121222111122112111111121211222212111111111111", "positions_angstrom": [[8.311, 2.34, 13.822], [8.244, 7.063, 5.259], [1.873, 1.411, 7.078], [5.452, 3.406, 11.894], [5.242, 4.71, 12.844], [2.543, 6.25, 10.226], [1.326, 9.439, 7.347], [4.874, 8.487, 12.98], [9.234, 5.138, 10.83], [7.905, 9.722, 8.554], [6.929, 0.38, 12.463], [9.821, 8.393, 6.537], [5.867, 8.642, 11.744], [5.54, 4.988, 15.448], [4.308, 3.884, 6.467], [10.288, 3.83, 14.491], [5.046, 3.856, 10.418], [9.495, 9.501, 8.884], [7.973, 9.884, 5.344], [5.726, 4.216, 5.744], [7.394, 2.097, 5.611], [3.8, 10.243, 7.572], [6.937, 2.862, 11.74], [7.485, 3.846, 7.661], [8.154, 6.016, 9.788], [7.238, 3.66, 6.048], [0.405, 1.994, 6.828], [0.317, 5.163, 10.397], [5.374, 7.193, 13.855], [1.698, 5.361, 7.814], [2.277, 9.266, 11.517], [2.68, 9.256, 8.195], [2.467, 3.69, 10.124], [8.857, 3.907, 13.691], [1.866, 4.757, 12.506], [7.784, 0.582, 7.674], [1.443, 4.853, 6.284], [3.001, 4.612, 5.773], [7.36, 9.542, 19.732], [8.394, 4.509, 5.269], [8.338, 4.94, 8.518], [3.43, 1.327, 7.468], [1.965, 6.646, 8.753], [0.536, 7.417, 8.81], [7.086, 9.654, 11.428], [4.382, 4.26, 8.071], [3.313, 8.177, 12.438], [0.031, 8.687, 7.94], [7.431, 8.528, 7.516], [2.421, 9.382, 9.884], [9.127, 1.271, 11.465], [2.596, 0.193, 12.148], [0.649, 3.451, 6.191], [0.347, 5.81, 5.48], [6.989, 9.936, 9.845], [4.195, 2.248, 6.38], [9.213, 5.822, 5.795], [9.158, 5.789, 7.422], [4.913, 5.644, 14.076], [9.852, 1.128, 5.947], [9.202, 4.107, 12.112], [9.47, 9.6, 16.999], [8.248, 0.815, 6.12], [3.086, 7.684, 8.135], [8.273, 8.459, 6.1], [10.147, 2.132, 8.223], [1.805, 4.948, 10.912], [3.895, 3.445, 9.392], [3.798, 1.894, 8.94], [7.906, 1.706, 12.366], [0.88, 8.585, 12.1], [1.889, 9.761, 14.618], [9.201, 1.142, 20.465], [5.277, 9.978, 21.166], [6.733, 4.457, 17.703], [4.004, 2.836, 22.364], [5.476, 6.299, 20.853], [4.925, 9.337, 18.472], [9.607, 8.015, 20.097], [2.467, 4.319, 18.564], [8.909, 3.903, 9.667], [10.251, 5.635, 18.83], [1.25, 2.646, 19.099], [2.897, 7.862, 22.11], [9.879, 10.359, 18.421], [1.109, 4.512, 20.67], [5.37, 2.766, 20.823], [7.831, 1.099, 22.001], [0.439, 6.508, 20.653], [4.168, 4.738, 17.425], [0.9, 6.47, 14.902], [7.861, 0.845, 18.606], [2.657, 4.515, 21.973], [3.458, 9.816, 22.558], [8.968, 3.886, 20.202], [7.212, 6.924, 19.782], [0.038, 2.71, 20.93], [2.373, 1.06, 18.68], [6.076, 8.247, 21.655], [6.925, 6.086, 22.351], [3.863, 4.419, 20.328], [6.391, 4.484, 20.446], [2.08, 6.424, 18.854], [8.791, 9.62, 21.964], [1.202, 8.457, 21.2], [0.544, 6.368, 17.056], [2.047, 9.601, 18.946], [3.708, 1.015, 13.658], [8.767, 4.366, 18.168], [8.052, 7.721, 21.525], [6.287, 1.658, 17.789], [9.2, 2.769, 22.483], [4.505, 2.238, 12.439], [1.526, 2.845, 22.535], [1.627, 6.27, 22.414], [1.181, 0.853, 20.995], [3.725, 2.515, 18.254], [6.64, 8.32, 18.358], [8.887, 2.46, 17.916], [6.81, 7.001, 16.637], [10.288, 9.949, 20.402], [3.93, 7.889, 20.452], [4.689, 9.748, 13.944], [5.123, 2.868, 16.824], [6.214, 0.156, 22.741], [1.632, 4.382, 14.432], [5.069, 6.752, 18.466], [9.305, 5.476, 16.575], [10.117, 8.15, 16.922], [3.265, 8.14, 18.436], [0.942, 0.844, 15.179], [7.881, 5.037, 14.192], [7.963, 4.412, 21.848], [7.826, 9.654, 17.218], [6.494, 1.038, 20.437], [2.692, 7.736, 16.53], [1.614, 4.574, 16.737], [6.724, 2.851, 22.331], [9.355, 6.145, 21.861], [3.88, 1.04, 20.487], [4.082, 6.127, 22.372], [2.327, 7.757, 14.603], [2.756, 1.235, 22.134], [1.835, 1.003, 16.841], [9.188, 7.99, 14.065], [9.407, 6.52, 11.894], [3.329, 5.833, 14.419], [4.54, 1.889, 15.328], [9.678, 8.039, 12.479], [8.328, 6.552, 15.212], [8.541, 8.978, 11.619], [5.708, 5.697, 17.13], [9.663, 2.186, 9.948], [2.054, 2.306, 14.267], [9.737, 0.078, 15.762]]}, "structure_after_r2SCAN": {"cell_angstrom": [10.5, 10.5, 28.0], "elements": "O O O Si O O O Si Si Si O O O O Si O O O O O O O O O O Si Si O O O Si Si O Si O O Si O O O Si Si Si O Si O O Si O O O O O O O O Si O Si O O Si Si O Si O Si Si O Si O O O Hf O O Hf O O Hf O O O Hf O O Hf Hf Hf O O Hf Hf O O O Hf Hf O O O O O O O Hf O Hf Hf Hf O O O O O O O Hf O O Hf O O Hf O Hf O O O Hf Hf O Hf O O O O O O O O Hf Hf O O O O O V Mg O V Mg O O", "tags": "10011101101011011000001010011010111000100000101001110010001011000011011122122111111212222111221121222212211112121222111122112111111121211222212111111111111", "positions_angstrom": [[8.439, 2.452, 13.868], [8.244, 7.063, 5.259], [1.873, 1.411, 7.078], [5.446, 3.432, 11.956], [5.105, 4.755, 12.856], [2.564, 6.282, 10.214], [1.326, 9.439, 7.347], [4.957, 8.52, 13.011], [9.268, 5.215, 10.807], [7.905, 9.722, 8.554], [7.046, 0.528, 12.472], [9.821, 8.393, 6.537], [5.996, 8.815, 11.853], [5.526, 5.089, 15.412], [4.308, 3.884, 6.467], [10.416, 3.835, 14.506], [5.067, 3.793, 10.446], [9.495, 9.501, 8.884], [7.973, 9.884, 5.344], [5.726, 4.216, 5.744], [7.394, 2.097, 5.611], [3.8, 10.243, 7.572], [6.998, 3.045, 11.859], [7.485, 3.846, 7.661], [8.187, 6.059, 9.78], [7.238, 3.66, 6.048], [0.405, 1.994, 6.828], [0.344, 5.136, 10.352], [5.599, 7.225, 13.772], [1.698, 5.361, 7.814], [2.422, 9.331, 11.499], [2.68, 9.256, 8.195], [2.508, 3.704, 10.166], [8.942, 4.031, 13.744], [1.886, 4.946, 12.484], [7.784, 0.582, 7.674], [1.443, 4.853, 6.284], [3.001, 4.612, 5.773], [7.308, 9.977, 19.568], [8.394, 4.509, 5.269], [8.338, 4.94, 8.518], [3.43, 1.327, 7.468], [1.965, 6.646, 8.753], [0.536, 7.417, 8.81], [7.199, 9.801, 11.446], [4.382, 4.26, 8.071], [3.461, 8.213, 12.327], [0.031, 8.687, 7.94], [7.431, 8.528, 7.516], [2.387, 9.387, 9.876], [9.243, 1.461, 11.543], [2.841, 0.258, 12.045], [0.649, 3.451, 6.191], [0.347, 5.81, 5.48], [7.021, 9.999, 9.861], [4.195, 2.248, 6.38], [9.213, 5.822, 5.795], [9.158, 5.789, 7.422], [4.914, 5.786, 14.047], [9.852, 1.128, 5.947], [9.265, 4.304, 12.179], [9.44, 10.007, 16.848], [8.248, 0.815, 6.12], [3.086, 7.684, 8.135], [8.273, 8.459, 6.1], [10.147, 2.132, 8.223], [1.833, 4.989, 10.886], [3.922, 3.437, 9.398], [3.798, 1.894, 8.94], [7.985, 1.872, 12.405], [1.096, 8.697, 12.395], [1.94, 10.426, 14.532], [9.221, 1.588, 20.316], [5.297, 10.424, 21.017], [6.858, 4.957, 17.672], [4.023, 3.282, 22.215], [5.496, 6.745, 20.704], [4.924, 9.741, 18.22], [9.619, 8.467, 19.954], [2.466, 4.761, 18.45], [8.886, 3.926, 9.706], [10.339, 6.085, 18.666], [1.21, 3.115, 18.984], [2.916, 8.307, 21.961], [9.876, 10.761, 18.27], [1.129, 4.958, 20.522], [5.39, 3.212, 20.674], [7.85, 1.545, 21.853], [0.459, 6.954, 20.504], [4.217, 5.116, 17.382], [0.932, 6.861, 14.703], [7.858, 1.291, 18.469], [2.676, 4.96, 21.824], [3.477, 10.262, 22.41], [8.997, 4.335, 20.048], [7.214, 7.388, 19.634], [0.058, 3.156, 20.781], [2.252, 1.514, 18.438], [6.096, 8.693, 21.506], [6.945, 6.532, 22.202], [3.883, 4.865, 20.179], [6.411, 4.93, 20.297], [2.14, 6.876, 18.733], [8.81, 10.066, 21.815], [1.222, 8.902, 21.052], [0.629, 6.856, 16.875], [2.053, 10.037, 18.765], [3.637, 1.07, 13.785], [8.887, 4.767, 17.987], [8.072, 8.166, 21.376], [6.292, 2.267, 17.817], [9.219, 3.215, 22.334], [4.624, 2.225, 12.591], [1.546, 3.29, 22.387], [1.647, 6.716, 22.265], [1.2, 1.299, 20.846], [3.615, 2.901, 18.027], [6.644, 8.749, 18.166], [8.945, 2.85, 17.759], [6.758, 7.368, 16.447], [10.308, 10.395, 20.253], [3.95, 8.335, 20.303], [4.527, 9.636, 14.076], [5.07, 3.191, 16.646], [6.234, 0.602, 22.592], [1.728, 4.714, 14.404], [5.082, 7.168, 18.32], [9.426, 5.846, 16.409], [9.98, 8.515, 16.819], [3.267, 8.583, 18.244], [0.709, 1.486, 14.973], [7.949, 5.118, 14.28], [7.983, 4.858, 21.7], [7.792, 10.139, 17.074], [6.514, 1.483, 20.288], [2.468, 8.197, 16.378], [1.68, 5.02, 16.614], [6.744, 3.297, 22.183], [9.375, 6.591, 21.712], [3.9, 1.485, 20.339], [4.102, 6.573, 22.223], [2.272, 8.265, 14.36], [2.776, 1.681, 21.985], [1.466, 1.612, 16.706], [9.117, 8.156, 13.983], [9.561, 6.699, 11.794], [3.371, 6.209, 14.389], [4.6, 1.827, 15.439], [9.769, 8.186, 12.472], [8.258, 6.77, 15.116], [8.699, 9.181, 11.586], [5.733, 6.05, 17.067], [9.751, 2.26, 9.945], [2.274, 2.726, 14.286], [9.712, 0.379, 15.55]]}, "run_times": ["melt and quench of 2 cells with the learned potential PET-MAD, 64 runs (155 atoms): 1,816 to 5,618 s each on 4 vCPUs (AMD EPYC, Intel Xeon).", "r²SCAN relaxation, 128 runs (155 atoms): 90 to 798 s each on 16 vCPUs (AMD EPYC, Intel Xeon).", "HSE06 single point, 4 runs (155 atoms): 434 to 780 s each on 16 vCPUs (AMD EPYC)."]}